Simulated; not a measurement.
{"material": "amorphous SiO₂/largely crystalline HfO₂ with an oxide layer of 50% Al and 50% Be, at 3.6×10¹⁴ cations/cm²", "family": "thinner and thicker dipole layers between amorphous silica and largely crystalline hafnia", "design": {"dopant": "Be", "codopant": "Al", "share": 50, "cations": 4}, "added_cations_1e14_per_cm2": {"Al": 1.81, "Be": 1.81}, "method": "Learned potentials made this structure. NEP89 quenched the two films, and PET-MAD relaxed them, and then, with every mass set to 25 u, melted the middle of the stack at 5000 K, held it at 3200 K for 4.5 ps, cooled it to 1400 K in 9 ps and then to 100 K, and relaxed it. r²SCAN at 500 eV (PAW, Γ point, dipole correction) then relaxed it for up to 12 steps, towards 0.12 eV/Å. Atoms tagged 0 stayed where the potentials put them, and those tagged 2 moved as one body. The undoped stacks' and crystalline oxides' values were calculated beforehand in the DFT code, with the same PAW files. A threshold shift is the vacuum step of a blank, which is the same stack with a layer of HfO₂, less this stack's. The blank's layer has as many cations as this one. What HSE06 adds to the blank is taken from a blank with eight. No cell was tested for whether bonds still join the silica to the hafnia.", "check_against_measurements": "At this dose the method failed its check. With La, Al and Y, mean shifts from the blank were 0.165 V off, where predicting no shift gives 0.166, though the three came out in the measured order. From the stack with no layer, which wasn't the check's zero, they were 0.05 V off. The measured values were interpolated or scaled from other doses, and the other elements and quantities are unchecked at this one. Measured with Al alone, in other stacks: +40 mV for each 10¹⁴/cm² (Suarez-Segovia et al., IEEE Electron Device Letters), and +0.12 V for 0.56 nm of its oxide (Zheng et al., IEEE Transactions on Electron Devices, 2022). No measured shift was compared for Be.", "limits": "There is no silicon channel, gate metal or fixed charge, and the layer was put at the interface by hand. The potentials have no explicit long-range electrostatics. PET-MAD's energies favour large dipoles more than r²SCAN's do, so it probably exaggerates differences between layers. The slab's free faces can set its gap. The melt's height is fixed by an assumed volume for each oxide, which the added thickness mostly repeats.", "note": "This is one small glass. Its step scatters from glass to glass by 0.6 to 1.2 V, depending on the layer, so only the mean of many is a prediction. A state's shares are as the DFT code divides it among the atoms, and another division would give other shares.", "zero_of_the_shifts": "The blank only adds HfO₂ to HfO₂, which should shift nothing, yet its vacuum step lies 0.21 ± 0.05 V from that of the stack with no layer, for an unknown cause. So the zero of these shifts is unsure by about that much, and those from the blank were mostly more negative than the measured ones.", "threshold_shift_of_all_cells_V": {"mean": 0.135, "standard_error": 0.071, "cells": 126, "mean_from_the_stack_with_no_layer": 0.341}, "r2SCAN": {"vacuum_step_hafnia_less_silica_eV": -1.66, "slab_gap_eV": 4.291, "highest_filled_state_shares": {"O": 0.96, "Si": 0.0, "Hf": 0.04, "Be": 0.0, "Al": 0.0}, "lowest_empty_state_shares": {"O": 0.38, "Si": 0.0, "Hf": 0.61, "Be": 0.01, "Al": 0.0}, "threshold_shift_V": -0.815, "largest_force_left_eV_per_angstrom": 0.085, "dopants": {"Al": {"effective_coordination_number": 3.82, "oxygen_bond_angstrom": 1.771, "share_of_its_oxygens_on_Si": 0.0, "share_of_its_oxygens_on_Hf": 1.0}, "Be": {"effective_coordination_number": 3.36, "oxygen_bond_angstrom": 1.584, "share_of_its_oxygens_on_Si": 0.0, "share_of_its_oxygens_on_Hf": 1.0}}, "Si_O_Si_bridges": 42, "oxygens_on_one_Si": 12, "O_O_bonds": 0}, "structure_from_the_learned_potentials": {"cell_angstrom": [10.5, 10.5, 27.0], "elements": "O O O O O O Si Si Si O O O Si O Si Si Si Si O O O O O Si O O O Si O O Si O O O Si O O O Si O O Si O O O O O Si Si O Si O O O O O Si O O Si O Si O Si Si Si O O Si O O O O Hf Hf O Hf Hf O O Hf O O O Hf O O O O O O O Hf O Hf O O O O O Hf Hf O O O Hf Hf Hf O Hf O Hf O O O Hf O Hf O O O O O Hf O O O O O Hf O O Hf O Hf O O O Hf O O Hf Hf O Be Be O Al Al O O O O", "tags": "110011000000110100011000011101011011011011000001000010111000010101010111122221121222212121222121212221222112111121121212212111122212111111112212111111111", "positions_angstrom": [[3.458, 5.493, 10.787], [3.775, 7.999, 10.336], [2.245, 6.961, 5.85], [9.739, 0.756, 5.063], [0.761, 9.498, 9.674], [7.764, 10.126, 9.324], [4.377, 3.445, 6.631], [8.325, 4.834, 6.412], [2.793, 5.748, 6.778], [3.972, 4.904, 5.999], [1.731, 2.239, 8.701], [9.006, 8.667, 5.391], [3.366, 8.541, 11.856], [0.491, 3.6, 14.294], [6.05, 4.673, 8.639], [8.758, 0.52, 10.248], [5.438, 9.182, 6.467], [8.047, 7.608, 6.188], [8.058, 1.578, 6.834], [6.078, 2.623, 12.316], [3.357, 7.193, 12.771], [2.16, 9.079, 7.6], [0.265, 2.458, 6.64], [9.608, 6.411, 8.422], [4.755, 3.789, 8.191], [6.738, 3.747, 9.804], [10.194, 5.677, 12.281], [0.797, 10.148, 11.132], [3.973, 8.956, 5.792], [2.172, 4.971, 13.212], [6.451, 1.424, 6.712], [9.75, 1.527, 9.434], [4.712, 4.844, 13.155], [10.213, 9.863, 7.27], [9.699, 4.778, 11.054], [0.297, 3.697, 10.499], [1.187, 9.284, 5.193], [5.552, 6.076, 9.302], [2.094, 3.628, 14.204], [9.506, 5.06, 7.524], [9.352, 5.893, 9.921], [3.499, 5.618, 12.436], [5.422, 9.258, 8.111], [1.712, 4.614, 7.25], [3.032, 2.526, 6.517], [6.487, 8.022, 6.061], [5.645, 2.652, 6.0], [3.996, 6.541, 9.607], [9.346, 2.083, 5.974], [3.34, 6.514, 8.091], [2.411, 8.58, 6.065], [6.914, 4.845, 7.258], [7.584, 4.371, 15.993], [8.411, 7.38, 7.797], [9.67, 10.251, 11.371], [5.438, 0.07, 10.483], [0.659, 2.21, 9.932], [0.404, 7.352, 8.194], [8.251, 6.157, 5.474], [1.647, 2.975, 7.272], [6.047, 0.08, 5.908], [0.669, 8.698, 14.818], [5.942, 1.275, 8.245], [7.19, 3.028, 11.18], [10.173, 9.781, 5.649], [6.126, 10.382, 9.074], [8.738, 3.546, 5.49], [4.365, 9.552, 12.582], [0.667, 8.96, 8.214], [1.871, 9.242, 11.926], [7.988, 10.494, 15.424], [5.523, 0.993, 14.34], [6.401, 8.549, 15.415], [1.972, 4.566, 20.404], [8.97, 4.56, 20.41], [0.221, 0.424, 20.113], [0.226, 7.149, 21.506], [5.849, 10.49, 16.157], [9.853, 1.984, 16.778], [7.224, 5.675, 20.126], [5.92, 0.22, 12.404], [7.224, 0.426, 20.12], [5.475, 6.006, 21.937], [0.205, 3.146, 19.922], [3.722, 1.896, 21.506], [8.846, 4.299, 18.239], [1.971, 0.756, 21.923], [8.417, 3.967, 11.662], [5.469, 3.194, 21.89], [6.687, 6.901, 17.424], [1.981, 8.449, 21.869], [3.74, 8.398, 19.917], [0.217, 1.898, 21.505], [1.248, 7.108, 14.934], [3.73, 7.152, 21.505], [0.039, 5.117, 16.394], [8.976, 8.447, 21.883], [6.052, 9.79, 18.184], [1.976, 6.01, 21.929], [1.964, 3.196, 21.872], [5.476, 9.811, 20.401], [2.253, 5.998, 16.579], [8.972, 0.751, 21.93], [3.725, 0.426, 20.111], [5.48, 8.448, 21.88], [6.981, 3.383, 17.549], [2.674, 0.077, 16.769], [5.475, 4.56, 20.413], [4.34, 1.226, 17.071], [3.725, 3.16, 17.421], [1.95, 2.04, 17.33], [8.542, 5.898, 16.706], [5.467, 0.751, 21.928], [8.839, 6.652, 14.834], [4.077, 6.488, 16.42], [7.22, 1.898, 21.512], [5.354, 4.17, 18.334], [8.971, 9.81, 20.403], [3.132, 2.492, 13.752], [8.979, 6.004, 21.934], [3.73, 3.147, 19.924], [8.977, 7.243, 18.226], [3.728, 5.673, 20.121], [8.24, 8.777, 14.394], [7.731, 1.476, 11.084], [10.022, 8.902, 16.027], [10.156, 8.778, 13.584], [8.963, 3.194, 21.888], [7.218, 3.144, 19.927], [1.974, 9.815, 20.397], [8.855, 10.081, 18.25], [0.222, 5.672, 20.12], [0.066, 8.483, 17.927], [2.126, 4.513, 18.153], [0.317, 3.394, 17.654], [7.227, 1.367, 17.403], [5.295, 3.266, 16.012], [1.769, 9.816, 15.148], [0.013, 5.601, 14.168], [2.708, 4.098, 15.676], [0.22, 8.397, 19.92], [7.228, 7.151, 21.512], [5.029, 3.049, 14.056], [7.23, 8.396, 19.922], [7.473, 7.585, 18.549], [7.247, 0.173, 18.5], [1.473, 7.222, 17.807], [8.842, 0.639, 16.784], [5.303, 7.693, 16.545], [4.224, 9.239, 16.455], [7.321, 9.442, 12.82], [1.649, 9.835, 18.236], [1.287, 1.212, 11.062]]}, "structure_after_r2SCAN": {"cell_angstrom": [10.5, 10.5, 27.0], "elements": "O O O O O O Si Si Si O O O Si O Si Si Si Si O O O O O Si O O O Si O O Si O O O Si O O O Si O O Si O O O O O Si Si O Si O O O O O Si O O Si O Si O Si Si Si O O Si O O O O Hf Hf O Hf Hf O O Hf O O O Hf O O O O O O O Hf O Hf O O O O O Hf Hf O O O Hf Hf Hf O Hf O Hf O O O Hf O Hf O O O O O Hf O O O O O Hf O O Hf O Hf O O O Hf O O Hf Hf O Be Be O Al Al O O O O", "tags": "110011000000110100011000011101011011011011000001000010111000010101010111122221121222212121222121212221222112111121121212212111122212111111112212111111111", "positions_angstrom": [[3.41, 5.56, 10.763], [3.802, 8.051, 10.312], [2.245, 6.961, 5.85], [9.739, 0.756, 5.063], [0.742, 9.521, 9.663], [7.749, 10.149, 9.327], [4.377, 3.445, 6.631], [8.325, 4.834, 6.412], [2.793, 5.748, 6.778], [3.972, 4.904, 5.999], [1.731, 2.239, 8.701], [9.006, 8.667, 5.391], [3.379, 8.617, 11.822], [0.452, 3.782, 14.301], [6.05, 4.673, 8.639], [8.738, 0.559, 10.239], [5.438, 9.182, 6.467], [8.047, 7.608, 6.188], [8.058, 1.578, 6.834], [6.045, 2.714, 12.271], [3.39, 7.284, 12.75], [2.16, 9.079, 7.6], [0.265, 2.458, 6.64], [9.608, 6.411, 8.422], [4.755, 3.789, 8.191], [6.775, 3.758, 9.774], [10.161, 5.749, 12.26], [0.779, 10.176, 11.119], [3.973, 8.956, 5.792], [2.137, 5.11, 13.17], [6.451, 1.424, 6.712], [9.726, 1.584, 9.437], [4.686, 4.938, 13.106], [10.213, 9.863, 7.27], [9.703, 4.804, 11.055], [0.315, 3.733, 10.508], [1.187, 9.284, 5.193], [5.548, 6.073, 9.312], [2.052, 3.798, 14.19], [9.506, 5.06, 7.524], [9.331, 5.894, 9.912], [3.475, 5.717, 12.4], [5.422, 9.258, 8.111], [1.712, 4.614, 7.25], [3.032, 2.526, 6.517], [6.487, 8.022, 6.061], [5.645, 2.652, 6.0], [4.002, 6.581, 9.593], [9.346, 2.083, 5.974], [3.34, 6.514, 8.091], [2.411, 8.58, 6.065], [6.914, 4.845, 7.258], [7.544, 4.587, 15.915], [8.411, 7.38, 7.797], [9.655, 10.294, 11.346], [5.398, 0.113, 10.456], [0.652, 2.24, 9.929], [0.404, 7.352, 8.194], [8.251, 6.157, 5.474], [1.647, 2.975, 7.272], [6.047, 0.08, 5.908], [0.652, 8.899, 14.734], [5.942, 1.275, 8.245], [7.195, 3.069, 11.167], [10.173, 9.781, 5.649], [6.115, 10.387, 9.07], [8.738, 3.546, 5.49], [4.341, 9.651, 12.568], [0.667, 8.96, 8.214], [1.866, 9.271, 11.895], [7.951, 10.7, 15.337], [5.46, 1.133, 14.283], [6.374, 8.746, 15.35], [1.925, 4.798, 20.317], [8.922, 4.792, 20.324], [0.173, 0.657, 20.026], [0.178, 7.382, 21.419], [5.816, 10.688, 16.096], [9.781, 2.211, 16.74], [7.176, 5.908, 20.039], [5.878, 0.335, 12.356], [7.176, 0.658, 20.033], [5.428, 6.238, 21.85], [0.158, 3.379, 19.835], [3.674, 2.129, 21.418], [8.796, 4.536, 18.164], [1.923, 0.989, 21.836], [8.431, 3.981, 11.665], [5.422, 3.426, 21.803], [6.63, 7.125, 17.363], [1.933, 8.682, 21.782], [3.692, 8.631, 19.83], [0.169, 2.13, 21.418], [1.23, 7.312, 14.879], [3.683, 7.384, 21.418], [-0.007, 5.345, 16.332], [8.929, 8.679, 21.796], [6.004, 10.017, 18.125], [1.929, 6.242, 21.842], [1.917, 3.429, 21.785], [5.428, 10.044, 20.314], [2.222, 6.221, 16.528], [8.925, 0.984, 21.843], [3.678, 0.658, 20.024], [5.433, 8.68, 21.793], [6.936, 3.588, 17.463], [2.635, 0.301, 16.672], [5.428, 4.793, 20.326], [4.291, 1.43, 17.007], [3.685, 3.364, 17.363], [1.899, 2.258, 17.246], [8.47, 6.12, 16.652], [5.42, 0.984, 21.841], [8.805, 6.861, 14.79], [4.042, 6.692, 16.341], [7.172, 2.13, 21.426], [5.318, 4.386, 18.248], [8.924, 10.043, 20.316], [3.069, 2.629, 13.772], [8.931, 6.236, 21.847], [3.682, 3.38, 19.837], [8.93, 7.496, 18.138], [3.68, 5.906, 20.034], [8.21, 8.968, 14.331], [7.702, 1.508, 11.08], [10.014, 9.146, 15.945], [10.132, 8.925, 13.508], [8.916, 3.427, 21.801], [7.17, 3.377, 19.84], [1.926, 10.048, 20.31], [8.798, 10.307, 18.17], [0.175, 5.905, 20.033], [0.038, 8.708, 17.842], [2.081, 4.727, 18.084], [0.274, 3.616, 17.574], [7.183, 1.573, 17.319], [5.276, 3.431, 15.953], [1.75, 10.025, 15.042], [-0.022, 5.796, 14.145], [2.685, 4.318, 15.633], [0.172, 8.629, 19.833], [7.181, 7.384, 21.425], [4.982, 3.165, 14.014], [7.182, 8.628, 19.835], [7.427, 7.839, 18.46], [7.204, 0.399, 18.426], [1.425, 7.431, 17.754], [8.792, 0.851, 16.697], [5.255, 7.902, 16.458], [4.185, 9.441, 16.381], [7.293, 9.578, 12.75], [1.614, 10.064, 18.139], [1.274, 1.239, 11.057]]}, "run_times": ["melt and quench of 2 cells with the learned potential PET-MAD, 64 runs (153 atoms): 2,022 to 5,559 s each on 4 vCPUs (AMD EPYC, Intel Xeon).", "r²SCAN relaxation, 128 runs (153 atoms): 87 to 717 s each on 16 vCPUs (AMD EPYC, Intel Xeon).", "HSE06 single point, 4 runs (153 atoms): 352 to 826 s each on 16 vCPUs (AMD EPYC, Intel Xeon)."]}